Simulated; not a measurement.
{"formula": "Na2SrHgBr6", "space_group": "R3", "property": "Bader charges", "method": {"name": "r²SCAN+rVV10, with Bader's analysis of the density", "program": "our DFT code", "known_error": "In our tests on over 100 crystals, our DFT code's and VASP's mean charges of an element differed by 0.01 e in the median, and by about 0.3 e at most, in perchlorates, where our DFT code's match a calculation with all the electrons."}, "notes": ["A Bader charge is not an oxidation state: in a salt it's usually smaller, and in an alloy it also counts how the atoms share the space.", "Our own script averages the atoms' charges, and gives any maximum of the density on a bond between two like atoms of a non-metal or metalloid to those atoms.", "The values leave out spin–orbit coupling.", "The remaining notes are on the crystal's structure and ground state.", "The gap of a halide in r²SCAN+rVV10 is typically 25 to 35% too narrow, by our tests."], "structure": {"cell": {"a": 7.338, "c": 19.848}, "sites": [["Na", "3a", 0, 0, 0], ["Na", "3a", 0, 0, 0.4978], ["Sr", "3a", 0, 0, 0.1964], ["Hg", "3a", 0, 0, 0.6937], ["Br", "9b", 0.0131, 0.7079, 0.5989], ["Br", "9b", 0.0202, 0.3419, 0.7612]], "relaxed_in": "r²SCAN+rVV10", "starting_structure": "a calculated one from the Alexandria database"}, "values": {"mean_charges_e": {"Na": 0.87, "Sr": 1.59, "Hg": 0.82, "Br": -0.69}, "mean_basin_volumes_Å3": {"Na": 9.5, "Sr": 19.7, "Hg": 21.6, "Br": 40.8}}, "ground_state": {"method": "r²SCAN+rVV10", "program": "our DFT code", "energy_above_hull_meV_per_atom": 56, "magnetic_order": "none"}, "run_times": {"this_property": ["Our DFT code, r²SCAN+rVV10 single point with Bader charges (10 atoms, 5×5×5 k-mesh): 54 s on 4 vCPUs (Intel Xeon)."]}}